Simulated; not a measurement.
{"formula": "Ni3Te2Se4", "space_group": "C2/m", "property": "Bader charges", "method": {"name": "r²SCAN, with Bader's analysis of the density", "program": "our DFT code", "known_error": "In our tests on over 100 crystals, our DFT code's and VASP's mean charges of an element differed by 0.01 e in the median, and by about 0.3 e at most, in perchlorates, where our DFT code's match a calculation with all the electrons."}, "notes": ["Sites are numbered by element in the order of the structure's list, and are given only where an element's atoms differ by 0.05 e or more.", "A Bader charge is not an oxidation state: in a salt it's usually smaller, and in an alloy it also counts how the atoms share the space.", "Our own script averages the atoms' charges, and gives any maximum of the density on a bond between two like atoms of a non-metal or metalloid to those atoms.", "Electrons between the atoms, as in an electride, count as an atom's unless the density has a maximum there.", "The values leave out spin–orbit coupling.", "The remaining notes are on the crystal's structure and ground state.", "Without a U, r²SCAN can turn an insulating sulfide or selenide with moments into a metal, as r²SCAN did GaV₄S₈ in our tests, though most such metals had no gap in HSE06 either.", "r²SCAN can give a metal moments that are too large, or that the real one lacks, and can choose the wrong order."], "values": {"mean_charges_e": {"Ni": 0.4, "Te": 0.1, "Se": -0.35}, "charges_of_unlike_sites_e": {"Ni1": 0.58, "Ni2": 0.31, "Se1": -0.45, "Se2": -0.26}, "mean_basin_volumes_Å3": {"Ni": 11.8, "Te": 25.7, "Se": 22.4}}, "structure": {"cell": {"a": 18.99, "b": 3.717, "c": 4.999, "beta": 89.78}, "sites": [["Ni", "2a", 0, 0, 0], ["Ni", "4i", 0.3468, 0, 0.4716], ["Te", "4i", 0.2117, 0, 0.2526], ["Se", "4i", 0.1185, 0, 0.8097], ["Se", "4i", 0.4609, 0, 0.695]], "relaxed_in": "r²SCAN", "starting_structure": "a calculated one from the Open Quantum Materials Database"}, "ground_state": {"method": "r²SCAN", "program": "our DFT code", "energy_above_hull_meV_per_atom": 24, "magnetic_order": "antiferromagnetic"}, "run_times": {"this_property": ["Our DFT code, r²SCAN single point with Bader charges (18 atoms, 320 k-points, spin-polarised): 3.0 min on 16 vCPUs (AMD EPYC)."]}}